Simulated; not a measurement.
{"formula": "BaAgScTe3", "space_group": "P2_1/m", "property": "refractive index and optical absorption", "method": {"name": "r²SCAN+rVV10 by independent particles, moved to HSE06's gap, without excitons, local fields, phonons or spin–orbit coupling", "program": "dft", "known_error": "In our tests on 54 crystals with direct gaps over 1.2 eV, it missed the refractive index measured below the gap by 3% on average, while Abbe numbers were about a quarter too high, and absorption near the edge was often only half the measured."}, "notes": ["If p, d or f levels of Te form a band edge, spin–orbit coupling mixes them, which can brighten a weak or forbidden transition, though not one that parity forbids, and can shrink the spread between polarisations.", "The onsets share the error of HSE06's gap. In our tests on 80 compounds of Cu or Ag, HSE06 missed the measured gap by 0.35 eV on average, and was usually too narrow.", "The remaining notes are on the crystal's structure and ground state.", "r²SCAN+rVV10 puts Cu's and Ag's filled d levels too high, so such a compound's gap is typically 0.6 to 1.1 eV too narrow, and can close.", "With spin–orbit coupling a gap in r²SCAN+rVV10 is usually too narrow, so it needn't be nearer the real one than the gap without."], "caution": "Some of these results are doubtful; see the notes after them.", "values": {"refractive_index_at_long_wavelengths": 2.93, "electronic_permittivity": 8.59, "refractive_index_at_589_nm": 3.55, "refractive_index_at_589_nm_by_polarisation": {"at 28° from a": 3.27, "along b": 3.56, "at 45° from c": 3.78}, "birefringence_at_long_wavelengths": 0.139, "birefringence_at_589_nm": 0.507, "abbe_number": null, "onset_of_direct_absorption_at_1_per_μm_eV": 1.39, "onset_above_band_gap_eV": 0.42, "onset_of_direct_absorption_at_10_per_μm_eV": 2.26, "direct_absorption_at_589_nm_per_μm": 4.2, "efficiency_of_an_ideal_solar_cell_0.5_μm_thick_by_direct_absorption_percent": 19.7}, "structure": {"cell": {"a": 8.789, "b": 4.396, "c": 10.037, "beta": 106.37}, "sites": [["Ag", "2e", 0.0779, 0.25, 0.0875], ["Ba", "2e", 0.2126, 0.25, 0.7603], ["Sc", "2e", 0.6805, 0.25, 0.6571], ["Te", "2e", 0.104, 0.25, 0.3727], ["Te", "2e", 0.549, 0.25, 0.3536], ["Te", "2e", 0.735, 0.25, 0.9583]], "relaxed_in": "r²SCAN+rVV10", "starting_structure": "a calculated one from the Alexandria database"}, "ground_state": {"method": "r²SCAN+rVV10", "program": "dft", "energy_above_hull_meV_per_atom": 0, "magnetic_order": "none"}, "notes_on_the_results": {"notes": ["Every transition is moved up by 0.40 eV, which makes the least direct gap 1.03 eV, as in HSE06. The band gap in HSE06 is 0.97 eV, and without phonons nothing is absorbed between the two.", "The transition across r²SCAN+rVV10's least direct gap, at Γ, is forbidden or nearly so: its Kane energy 2|p|²/m is under 0.01 eV. The first transition at that point whose mean Kane energy is 1 eV or more lies 1.26 eV higher.", "Direct absorption that is under 1 per μm, but can still matter in a thick piece, begins at the least direct gap of 1.03 eV.", "Some polarisation reaches 1 per μm at 1.29 eV, and at 1.81 eV all of them do, a spread of 0.52 eV. The first polarisation lies along b and the last at 36° from a, 90° apart.", "Up to 8 eV, the mean ε₂, smoothed by 0.1 eV, has a peak of 9.5 at 3.8 eV.", "Light of 589 nm lies above the direct gap, so the index there is the real part of a complex one, which we haven't tested and which can change fast with the wavelength. The mean index rises by 0.1496 from 656 to 486 nm, for an Abbe number of 17.1, which doesn't count, since the crystal absorbs at or near those wavelengths.", "Sunlight (AM1.5G) offers 49.7 mA/cm² above the band gap of 0.97 eV, of which a film 500 nm thick on a mirror, with no reflection at its front, absorbs 31.8 by direct transitions. With only the radiative loss of a perfect absorber with that gap, a film's efficiency would be 19.7%.", "Spin–orbit coupling, which is left out, narrows the least direct gap by 0.20 eV, and may move the onsets by as much. The absorption at 589 nm could then be much stronger."]}, "run_times": {"this_property": ["HSE06 single point with band energies (12 atoms, 48 k-points, bands at 2 k-points): 41 s on 16 vCPUs (AMD EPYC).", "HSE06 single point (12 atoms, 48 k-points): 2.9 min on 16 vCPUs (AMD EPYC).", "r²SCAN+rVV10 single point with independent-particle optics, 2 runs (12 atoms, 96 k-points): 22 s (1 k-point for the optics, 40 empty bands) and 8.0 min (85 empty bands, k·p interpolation between the k-points) on 16 vCPUs (AMD EPYC).", "Together these used 3.2 vCPU-hours."]}}